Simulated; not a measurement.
{"formula": "Y3Sc3Ni", "space_group": "C2/m", "property": "Bader charges", "method": {"name": "r²SCAN, with Bader's analysis of the density", "program": "our DFT code", "known_error": "In our tests on over 100 crystals, our DFT code's and VASP's mean charges of an element differed by 0.01 e in the median, and by about 0.3 e at most, in perchlorates, where our DFT code's match a calculation with all the electrons."}, "notes": ["Sites are numbered by element in the order of the structure's list, and are given only where an element's atoms differ by 0.05 e or more.", "A Bader charge is not an oxidation state: in a salt it's usually smaller, and in an alloy it also counts how the atoms share the space.", "Our own script averages the atoms' charges, and gives any maximum of the density on a bond between two like atoms of a non-metal or metalloid to those atoms.", "Electrons between the atoms, as in an electride, count as an atom's unless the density has a maximum there.", "The remaining notes are on the crystal's structure and ground state.", "r²SCAN can give a metal moments that are too large, or that the real one lacks, and can choose the wrong order."], "caution": "The crystal's structure or ground state is in some doubt; see the notes after the results.", "structure": {"cell": {"a": 11.031, "b": 5.023, "c": 13.709, "beta": 105.64}, "sites": [["Y", "4i", 0.0156, 0, 0.3743], ["Y", "4i", 0.3085, 0, 0.7127], ["Y", "4i", 0.35, 0, 0.0035], ["Sc", "4i", 0.0532, 0, 0.1255], ["Sc", "4i", 0.3344, 0, 0.4653], ["Sc", "4i", 0.3663, 0, 0.2354], ["Ni", "4i", 0.1503, 0, 0.8312]], "relaxed_in": "r²SCAN", "starting_structure": "a calculated one from the Open Quantum Materials Database"}, "values": {"mean_charges_e": {"Y": 0.8, "Sc": 0.26, "Ni": -3.0}, "charges_of_unlike_sites_e": {"Y1": 0.71, "Y2": 0.83, "Y3": 0.88, "Sc1": 0.69, "Sc2": -0.21, "Sc3": 0.31}, "mean_basin_volumes_Å3": {"Y": 24.1, "Sc": 24.5, "Ni": 35.4}, "electrons_outside_the_atoms_per_formula_unit": 0.2}, "ground_state": {"method": "r²SCAN", "program": "our DFT code", "energy_above_hull_meV_per_atom": 116, "magnetic_order": "antiferromagnetic"}, "notes_on_the_results": {"notes": ["The density has maxima away from the nuclei, whose 0.20 electrons per formula unit belong to no atom.", "The remaining notes are on the crystal's structure and ground state.", "The crystal's relaxation moved far from the starting structure."]}, "run_times": {"this_property": ["Our DFT code, r²SCAN single point with Bader charges (28 atoms, 144 k-points, spin-polarised): 3.5 min on 16 vCPUs (AMD EPYC)."]}}